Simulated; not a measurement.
{"material": "amorphous Si₄₆C₂₅N₁₉H₁₀ at 2.580 g/cm³", "family": "covalent amorphous films", "design": {"base": "Si", "second": "N", "second_percent": 19, "third": "H", "third_percent": 10, "fourth": "C", "fourth_percent": 25, "packing": 98}, "nominal_atomic_percent": {"C": 25.0, "H": 10.0, "N": 19.0, "Si": 46.0}, "method": "One cell of this glass, which learned potentials quenched from the melt and DFT then relaxed. One cell's values scatter about the glass's. Springs hindered gas molecules from forming while it was hot, and where there is Si they also hinder any O from bonding to C or H. The density is an input. So fast a quench leaves far more dangling bonds than a real film has, and the composition may really crystallise or unmix. VASP then calculated the cells in r²SCAN+rVV10 at one k-point, without spin. A cell counts as relaxed if no force is over 0.15 eV/Å. A learned potential proposes how the ions follow a strain or a field, and directions in which it slides are pinned. That can leave one cell's modulus a fifth too high. The moduli are Voigt's averages, an upper bound. Neighbours are counted within 0.4 Å of the sum of their covalent radii but not across four-membered rings, and their means are over the atoms other than hydrogen. The mean bond length averages each kind of bond's median, and leaves out bonds to hydrogen. The formation energy is from the elements' crystals and molecules, whose runs had their own cutoff and k-meshes, with no correction. The electrons' responses are plain r²SCAN's. The spectrum is of independent electrons on a finer mesh, with the empty bands raised by HSE06's shift. The index is at 633 nm, from ε∞ in a finite field, with that spectrum's dispersion. A defect's absorption can pull a cell's index below √ε∞.", "check_against_measurements": {"summary": "Against measurements on deposited films, at their measured densities, this method's mean error, and its root-mean-square error in a change, were: Young's modulus 15% high and 31% (9 cases, and 4 with no value); index 31% high and 76% (10 cases, and 7 with no value); dielectric constant κ 4% low and 23% (13 cases, and 1 with no value). Over amorphous materials of all sorts, they were 1% high and 2% for 50 bond lengths, and 1% high and 13% for 53 coordination numbers. The index did no better than predicting no change. No formation energy or thermal conductivity was compared.", "properties": {"Young's modulus": {"bar": "missed, with an error in a change of 31%, against a bar of 22% and 143% for predicting no change", "least_change_taken_as_resolved": "37%"}, "dielectric constant κ": {"bar": "missed, with an error in a change of 23%, against a bar of 15% and 40% for predicting no change", "least_change_taken_as_resolved": "27%"}, "mean bond length": {"bar": "missed, with an error in a change of 2.7% among films, against a bar of 2% and 22% for predicting no change", "least_change_taken_as_resolved": "4%"}, "mean coordination number": {"bar": "missed, with an error in a change of 13% (15% among films), against a bar of 10% and 69% for predicting no change", "least_change_taken_as_resolved": "17%"}}, "failed": {"refractive index": "an error in a change of 76%, against a bar of 3.5% and 18% for predicting no change"}}, "atoms_in_the_cell": {"C": 27, "H": 11, "N": 21, "Si": 50}, "density_g_per_cm3": 2.58, "youngs_modulus_gpa": 185.737, "mean_coordination": 3.765, "mean_bond_length_angstrom": 1.9, "formation_energy_ev_per_atom": -0.213, "pressure_gpa": -8.076, "static_dielectric_constant": 10.97, "refractive_index": 2.553, "bulk_modulus_gpa": 93.35, "shear_modulus_gpa": 79.485, "electronic_dielectric_constant": 6.192, "hse06_gap_between_levels_at_gamma_ev": 0.96, "failures": [], "structure_from_the_learned_potential": {"cubic_cell_side_angstrom": 10.939, "positions_angstrom": {"C": [[3.599, 2.707, 9.172], [7.05, 5.851, 8.743], [4.514, 7.726, 7.34], [4.076, 9.973, 5.179], [5.433, 8.231, 10.314], [0.297, 6.146, 4.693], [0.27, 10.256, 7.935], [10.789, 1.002, 1.716], [9.618, 6.7, 1.947], [2.944, 5.105, 6.694], [1.717, 4.67, 9.687], [5.035, 10.908, 8.116], [7.833, 1.526, 1.506], [7.32, 4.636, 0.576], [9.099, 1.468, 4.459], [8.997, 9.718, 2.782], [3.59, 1.998, 5.91], [1.117, 0.117, 4.797], [4.907, 2.808, 1.258], [0.104, 3.078, 3.665], [6.7, 2.191, 9.578], [3.883, 6.115, 1.059], [1.734, 7.361, 9.341], [3.815, 6.992, 4.182], [2.948, 0.867, 2.789], [0.002, 5.576, 7.349], [0.646, 2.475, 6.663]], "H": [[2.837, 9.578, 8.288], [7.812, 0.294, 7.899], [3.254, 3.541, 3.21], [5.653, 4.936, 2.799], [5.298, 4.031, 5.394], [8.341, 3.792, 3.078], [7.201, 5.652, 7.673], [5.695, 5.809, 5.886], [6.615, 6.796, 3.573], [9.478, 3.394, 8.248], [1.895, 8.914, 3.928]], "N": [[7.09, 10.412, 4.877], [9.904, 3.811, 1.037], [6.597, 1.896, 6.419], [9.877, 9.173, 5.566], [6.229, 2.062, 3.992], [1.534, 5.257, 2.661], [9.775, 5.932, 9.951], [6.991, 10.286, 10.375], [0.864, 1.609, 9.738], [4.183, 5.714, 9.306], [9.232, 4.244, 5.724], [1.514, 7.604, 2.089], [3.481, 9.184, 1.382], [5.551, 10.868, 2.491], [1.84, 8.119, 6.336], [9.404, 0.258, 10.049], [1.846, 2.902, 1.038], [4.459, 0.407, 10.887], [8.455, 8.477, 7.889], [9.999, 8.517, 9.737], [1.036, 9.912, 0.001]], "Si": [[1.917, 2.903, 10.23], [7.083, 4.204, 9.739], [0.393, 5.856, 9.128], [6.572, 1.142, 7.951], [0.29, 6.586, 2.814], [5.417, 4.681, 1.365], [4.909, 2.087, 10.431], [8.674, 7.324, 9.331], [9.309, 3.306, 4.267], [5.68, 9.905, 3.963], [2.851, 6.054, 10.372], [2.734, 8.144, 7.928], [6.105, 1.591, 2.335], [1.724, 9.206, 1.497], [7.37, 1.16, 5.019], [8.497, 9.36, 4.479], [3.474, 1.3, 7.803], [7.302, 8.546, 10.774], [3.232, 4.522, 8.502], [0.058, 1.646, 5.004], [0.041, 0.461, 10.844], [1.15, 4.469, 4.13], [5.389, 6.882, 8.919], [2.304, 3.447, 5.892], [3.19, 2.581, 2.084], [5.327, 2.577, 5.415], [1.342, 6.264, 6.243], [8.733, 8.265, 1.786], [4.076, 10.785, 1.602], [5.463, 7.693, 3.297], [9.338, 5.482, 0.624], [8.703, 7.983, 6.244], [4.635, 7.867, 1.045], [9.488, 9.836, 8.727], [5.315, 10.156, 9.905], [4.801, 9.562, 6.847], [10.32, 3.795, 7.091], [7.852, 0.826, 10.623], [3.013, 0.575, 4.734], [0.692, 8.876, 9.621], [9.155, 0.577, 2.584], [1.194, 0.078, 2.797], [9.794, 5.938, 5.875], [4.303, 6.279, 5.946], [0.244, 2.818, 1.807], [0.437, 9.725, 6.109], [8.3, 3.303, 1.405], [2.781, 6.423, 2.541], [1.082, 1.05, 8.069], [2.932, 8.496, 4.845]]}}, "structure_relaxed_by_dft": {"cubic_cell_side_angstrom": 10.939, "positions_angstrom": {"C": [[3.57, 2.698, 9.154], [6.878, 5.683, 8.665], [4.451, 7.645, 7.373], [4.108, 9.985, 5.151], [5.416, 8.218, 10.287], [0.27, 6.164, 4.705], [0.283, 10.24, 7.948], [10.79, 1.026, 1.71], [9.589, 6.695, 1.945], [2.932, 5.103, 6.701], [1.676, 4.668, 9.694], [5.02, 10.886, 8.092], [7.826, 1.53, 1.5], [7.309, 4.643, 0.542], [9.117, 1.496, 4.439], [9.098, 9.724, 2.744], [3.594, 1.994, 5.896], [1.118, 0.112, 4.811], [4.896, 2.817, 1.244], [0.113, 3.092, 3.659], [6.695, 2.176, 9.565], [3.866, 6.124, 1.085], [1.693, 7.358, 9.353], [3.824, 7.009, 4.182], [2.929, 0.866, 2.779], [10.927, 5.601, 7.352], [0.653, 2.475, 6.667]], "H": [[2.85, 9.553, 8.419], [7.813, 0.267, 7.909], [3.262, 3.539, 3.233], [5.668, 4.927, 2.813], [5.334, 4.038, 5.471], [8.329, 3.866, 3.127], [7.029, 5.492, 7.592], [5.695, 5.802, 5.834], [6.621, 6.79, 3.578], [9.5, 3.404, 8.264], [1.891, 8.895, 3.948]], "N": [[7.168, 10.472, 4.679], [9.882, 3.809, 1.019], [6.598, 1.851, 6.398], [9.878, 9.157, 5.572], [6.237, 2.106, 3.973], [1.53, 5.276, 2.686], [9.753, 5.972, 9.948], [6.973, 10.281, 10.38], [0.864, 1.604, 9.731], [4.152, 5.668, 9.389], [9.248, 4.259, 5.713], [1.491, 7.607, 2.07], [3.483, 9.179, 1.409], [5.536, 10.882, 2.477], [1.822, 8.152, 6.347], [9.402, 0.287, 10.031], [1.847, 2.919, 1.034], [4.443, 0.396, 10.882], [8.602, 8.474, 7.93], [10.0, 8.602, 9.892], [1.074, 9.952, 0.021]], "Si": [[1.902, 2.906, 10.221], [6.998, 4.162, 9.686], [0.383, 5.878, 9.135], [6.546, 1.097, 7.941], [0.273, 6.598, 2.819], [5.397, 4.696, 1.375], [4.876, 2.069, 10.419], [8.768, 7.419, 9.398], [9.31, 3.329, 4.249], [5.657, 9.921, 3.985], [2.804, 6.056, 10.406], [2.759, 8.15, 7.946], [6.099, 1.596, 2.33], [1.725, 9.217, 1.512], [7.389, 1.182, 4.981], [8.543, 9.373, 4.435], [3.505, 1.233, 7.794], [7.255, 8.559, 10.774], [3.213, 4.516, 8.523], [0.058, 1.647, 5.004], [0.043, 0.483, 10.851], [1.133, 4.491, 4.146], [5.339, 6.823, 8.902], [2.308, 3.435, 5.905], [3.185, 2.585, 2.084], [5.34, 2.578, 5.415], [1.331, 6.282, 6.257], [8.797, 8.304, 1.724], [4.071, 10.791, 1.598], [5.473, 7.696, 3.314], [9.279, 5.486, 0.619], [8.632, 8.038, 6.245], [4.637, 7.867, 1.047], [9.533, 9.857, 8.759], [5.294, 10.157, 9.858], [5.267, 9.379, 6.735], [10.331, 3.808, 7.091], [7.839, 0.825, 10.6], [3.036, 0.546, 4.741], [0.713, 8.894, 9.66], [9.163, 0.597, 2.566], [1.178, 0.088, 2.814], [9.753, 5.968, 5.895], [4.306, 6.28, 5.976], [0.248, 2.837, 1.807], [0.457, 9.681, 6.131], [8.281, 3.286, 1.326], [2.777, 6.445, 2.574], [1.096, 1.04, 8.062], [2.973, 8.542, 4.857]]}}, "run_times": ["melt and quenches on learned NEPs in LAMMPS, and an anneal on PET-MAD-S 1.6, 6 runs (109 to 111 atoms): 3,687 to 6,558 s each on 4 vCPUs (AMD EPYC).", "r²SCAN+rVV10 relaxation in VASP, 6 runs (109 to 111 atoms): 377 to 997 s each on 16 vCPUs (AMD EPYC, Intel Xeon).", "r²SCAN response to a field in VASP, 4 runs (109 to 111 atoms): 1,023 to 2,281 s each on 16 vCPUs (AMD EPYC, Intel Xeon).", "r²SCAN+rVV10 force constants in VASP, 4 runs (109 to 111 atoms): 432 to 860 s each on 16 vCPUs (AMD EPYC, Intel Xeon).", "r²SCAN+rVV10 elastic constants in VASP, 6 runs (109 to 111 atoms): 529 to 1,789 s each on 16 vCPUs (AMD EPYC, Intel Xeon).", "HSE06 levels in VASP, 4 runs (109 to 111 atoms): 77 to 115 s each on 16 vCPUs (AMD EPYC, Intel Xeon).", "r²SCAN optical spectrum in VASP, 4 runs (109 to 111 atoms): 301 to 833 s each on 16 vCPUs (AMD EPYC, Intel Xeon).", "r²SCAN response to a field in VASP (again, by damped steps, as the Born charges had missed their sum rule) (111 atoms): 2,828 s on 16 vCPUs (AMD EPYC)."]}